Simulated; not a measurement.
{"formula": "Li4Y3NpSe8", "space_group": "R-3m", "property": "effective masses", "method": {"name": "r²SCAN without spin–orbit coupling or phonons, as the bare bands' conductivity masses, averaged over each edge's carriers at 300 K", "program": "The DFT code and BoltzTraP2 26.3.1", "known_error": "We have no test on magnets or on f bands, whose masses depend strongly on the functional."}, "notes": ["A carrier's mass is the harmonic mean over directions.", "The distance to the next band is the least at one k-point, among the states within 0.1 eV of the edge.", "The masses are averaged over magnetic domains.", "The moments are held in their order, which a real crystal may have lost at 300 K. Another order, even of nearly the same energy, can halve or double a heavy mass.", "The calculated cell is nearly 8 copies of a smaller one. That folds the bands, so the next band can be the same one, brought from another wavevector.", "In reality an actinide's 5f bands are much changed by spin–orbit coupling and by correlation, which are left out, so the figures for any edge that is made of them are only a rough guide.", "The remaining notes are on the crystal's structure and ground state.", "A partly filled 5f shell has several states in r²SCAN, and a calculation can end in one that is up to 0.1 eV per atom above the lowest, with another gap and another ranking of the magnetic orders.", "The ground state's moments on neptunium are the spins alone, without the orbital moments that spin–orbit coupling brings. The real moments on neptunium, and their order, may be quite different, or they may vanish.", "r²SCAN puts the filled 5f levels of neptunium too high and the empty ones too low, so the real gap may be much wider than r²SCAN's.", "With spin–orbit coupling a gap in r²SCAN is usually too narrow, so it needn't be nearer the real one than the gap without.", "r²SCAN can choose the wrong magnetic order, or give one to a crystal that really has none."], "caution": "Some of these results are doubtful; see the notes after them.", "structure": {"cell": {"a": 8.195, "c": 19.463}, "sites": [["Li", "3a", 0, 0, 0], ["Li", "9e", 0.5, 0, 0], ["Y", "9d", 0.5, 0, 0.5], ["Np", "3b", 0, 0, 0.5], ["Se", "6c", 0, 0, 0.2504], ["Se", "18h", 0.1635, 0.8365, 0.0822]], "relaxed_in": "r²SCAN", "starting_structure": "a calculated one from the Alexandria database"}, "values": {"electron_mass_mₑ": 0.52, "electron_masses_by_direction_mₑ": {"in the ab plane": 0.48, "along c": 0.62}, "electron_density_of_states_mass_mₑ": 0.96, "effective_density_of_conduction_states_at_300_K_per_cm3": 2.4e+19, "distance_to_the_next_conduction_band_of_its_spin_eV": 0.0, "hole_mass_mₑ": 2.9, "hole_masses_by_direction_mₑ": {"in the ab plane": 2.1, "along c": 12}, "hole_density_of_states_mass_mₑ": 7.7, "effective_density_of_valence_states_at_300_K_per_cm3": 5.4e+20, "distance_to_the_next_valence_band_of_its_spin_eV": 0.0}, "ground_state": {"method": "r²SCAN", "program": "dft", "energy_above_hull_meV_per_atom": 6, "magnetic_order": "antiferromagnetic"}, "notes_on_the_results": {"notes": ["Spin–orbit coupling, which is left out, takes much of r²SCAN's gap, so the real masses may be far from these, and even several times lighter.", "Two bands of one spin meet at the conduction bottom, to within 5 meV.", "The gap of these bands, 1.02 eV, is well under HSE06's, 1.80, so their edges may be other states than the real ones, or have other shapes.", "The remaining notes are on the crystal's structure and ground state.", "The ground state's band edges weren't searched for again with spin–orbit coupling, so its gap with that may be too wide."]}, "run_times": {"this_property": ["r²SCAN single point with band energies, 7 runs (32 atoms, 64 k-points, spin-polarised): from 5.4 min (bands at 1 k-point) to 14 min (bands at 320 k-points) on 32 vCPUs (Intel Xeon), summing to 63 min.", "BoltzTraP2, band interpolation and Boltzmann transport (32 atoms, 20 bands, 594 irreducible k-points): 18 s on 4 vCPUs (Intel Xeon).", "Together these used 34 vCPU-hours."]}}